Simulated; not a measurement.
{"formula": "TlAgSrF6", "space_group": "P4_2nm", "property": "electric field gradients and quadrupole couplings", "method": {"name": "r²SCAN", "program": "dft", "known_error": "In our tests on 74 crystals, 83 quadrupole couplings of various elements lay typically 10% from the measured ones, and within 25% four times in five, though small ones can be far off."}, "notes": ["The gradients are for atoms at rest. Vzz is the tensor's principal value of largest size. A coupling is the size of eQVzz/h, for the isotope's tabulated quadrupole moment Q (Stone, IAEA, INDC(NDS)-0833, 2021). A site's number counts its element's sites in the structure's order.", "Spin–orbit coupling is left out, which can move the gradients at and beside Tl. In our tests it moved some heavy elements' by next to nothing, and Bi's in Bi₂Se₃ by over half.", "We haven't compared a gradient at Tl with measurement, so the known error doesn't cover it.", "The remaining notes are on the crystal's structure and ground state.", "r²SCAN puts Cu's and Ag's filled d levels too high, so such a compound's gap is typically 1 to 2 eV too narrow, and can close."], "structure": {"cell": {"a": 5.354, "c": 11.09}, "sites": [["Tl", "2a", 0, 0, 0], ["Ag", "2a", 0, 0, 0.3352], ["Sr", "2a", 0, 0, 0.667], ["F", "4c", 0.1853, 0.1853, 0.8485], ["F", "4c", 0.186, 0.186, 0.1502], ["F", "4c", 0.2136, 0.2136, 0.5049]], "relaxed_in": "r²SCAN", "starting_structure": "a calculated one from the Alexandria database"}, "values": {"sites": {"Tl": {"Vzz_1e21_V_per_m2": 10.2, "asymmetry": 0.45}, "Ag": {"Vzz_1e21_V_per_m2": 3.56, "asymmetry": 0.46}, "Sr": {"Vzz_1e21_V_per_m2": 5.18, "asymmetry": 0.2, "Vzz_axis": "at right angles to c", "isotope": "87Sr", "quadrupole_coupling_size_MHz": 38.2, "highest_NQR_line_MHz": 6.35}, "F1": {"Vzz_1e21_V_per_m2": 9.72, "asymmetry": 0.37}, "F2": {"Vzz_1e21_V_per_m2": 8.34, "asymmetry": 0.39}, "F3": {"Vzz_1e21_V_per_m2": 10.0, "asymmetry": 0.32}}}, "ground_state": {"method": "r²SCAN", "program": "dft", "energy_above_hull_meV_per_atom": 80, "magnetic_order": "none"}, "run_times": {"this_property": ["r²SCAN single point with electric field gradients (18 atoms, 128 k-points): 39 s on 4 vCPUs (Intel Xeon)."]}}